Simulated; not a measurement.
{"formula": "SrIr3Si2", "space_group": "P6/mmm", "property": "optical response and colour of a metal", "method": {"name": "r²SCAN", "program": "dft", "known_error": "In our tests on 21 metals, its reflectance near 633 nm missed the measured one by 4 percentage points in the median, but by 19 to 28 in copper, TiN and AuAl₂, and in an earlier test by 38 in VN."}, "notes": ["The spectrum is that of independent particles, without local fields or spin–orbit coupling. The free electrons' damping isn't calculated, but taken as 0.1 eV. The transitions between bands are smeared by 0.1 eV, and their lifetimes, which would smooth peaks and dips, are left out.", "The lowest plasmon is taken as the first energy at which ε₁ rises through zero with an ε₂ under 2, or under 5 if that zero is sharp. The strongest peak of energy loss can lie far higher. Over 8 eV ε₁ often grazes zero, so the plasmon can be many eV wide, and another zero could have counted. Its energy hasn't been tested against measurement."], "values": {"unscreened_plasma_energy_of_free_electrons_eV": 6.04, "least_unscreened_plasma_energy_over_polarisations_eV": 3.45, "polarisation_of_plasmon_and_onset": "along c", "lowest_plasmon_eV": 18.47, "interband_onset_eV": null, "reflectance_percent": {"450 nm": 60, "550 nm": 58, "633 nm": 61, "650 nm": 63}, "permittivity_at_633_nm": {"ε1": -5.4, "ε2": 11}, "dip_in_reflectance": {"wavelength_nm": 580, "reflectance_percent": 57}, "interband_ε2": {"0.5 eV": 41, "0.75 eV": 22, "1 eV": 26, "1.25 eV": 20, "1.5 eV": 13, "2 eV": 9.6, "3 eV": 7.3, "5 eV": 4.9}, "plasmonic_quality_−ε1/ε2_at_633_nm": 0.51, "colour_CIELAB": {"L*": 81, "a*": -1, "b*": 0, "C*": 1}, "sunlight_absorbed_by_an_opaque_piece_percent": 36, "daylight_through_a_10_nm_film_percent": 31, "width_of_hyperbolic_range_eV": 0.0, "absorption_of_a_small_sphere_in_water_um2_per_um3": {"400 to 700 nm": 23, "700 to 1350 nm": 4.3}, "mean_interband_ε2_from_800_to_2500_nm": 23}, "structure": {"cell": {"a": 5.685, "c": 3.601}, "sites": [["Sr", "1a", 0, 0, 0], ["Ir", "3g", 0.5, 0, 0.5], ["Si", "2c", "1/3", "2/3", 0]], "relaxed_in": "r²SCAN", "starting_structure": "a calculated one from the Open Quantum Materials Database"}, "ground_state": {"method": "r²SCAN", "program": "dft", "energy_above_hull_meV_per_atom": 21, "magnetic_order": "none"}, "notes_on_the_results": {"notes": ["A reflectance is a flat surface's at normal incidence, and the colour is that of its mirror reflection in daylight. They and ε are means over polarisations. The film is free-standing, and the sunlight is AM1.5G. The sphere is far smaller than the wavelength, and a value for a range is a mean over photon energy. The dip is the lowest clear local minimum from 390 to 750 nm, and its place is only rough.", "The crystal is so anisotropic that the film is calculated from the whole tensor of ε, and not from its mean. The film's value is the daylight that passes through flat grains which are much wider than the wavelength, averaged over all their orientations, for unpolarised light that falls face on. A single crystal 10 nm thick would pass 25 to 38%, depending on its orientation. A film whose grains are far smaller than its thickness would pass 31%, by Bruggeman's effective medium. We haven't tested either model of the grains against a measured film, and grains of a size between them can give a value outside both.", "The free electrons' plasma energy is 6.04 eV (3.5 across c and 9.3 along c). The plasmon is given for light polarised along c, where the crystal conducts best. That polarisation's ε₁ first rises through zero at 3.99 eV, but with an ε₂ of 4.9 that is too damped to count as a plasmon. With such a loss a zero counts only if its width is under a fifth of its energy, and this one's width is 2.57 eV. The lowest zero that is sharp, or has little loss, is the plasmon at 18.47 eV.", "Up to 8 eV, the mean ε₂ of the transitions between bands has a local peak of 14 at 2.5 eV. For light polarised along c, the ε₂ of the transitions between bands is already over 1 at 0.3 eV, the lowest energy that is looked at, so no onset is given. A clear window, in which it stays under 1 just above the plasmon, is looked for only where the plasmon lies under 5 eV.", "At 633 nm, by axis, ε is 1.4 + 14i across c and −19 + 4.1i along c. Depending on the polarisation, it reflects 46% across c and 91% along c, a contrast of 45 points.", "Between 0.5 and 5 eV, a small sphere of it in water absorbs with its most prominent peak at 4.40 eV, where its cross-section for each volume is 55 μm² per μm³ and ε is 0.26 + 5.1i for the polarisation that absorbs most. The sphere's plasmon needs ε₁ near −3.5 and a small ε₂.", "From 1.51 eV to 2.53 eV, ε₁ is negative for one polarisation and positive for another, and that is the widest of several such stretches. But to count as hyperbolic it has to be larger in size than ε₂ in both, and no such range is 0.05 eV wide. Within that stretch it comes nearest at 2.24 eV, where ε is 6.7 + 15i across c and −13 + 3.5i along c.", "The remaining notes are on the crystal's structure and ground state.", "The crystal lies 21 meV per atom above another structure of this formula, one built by analogy with a form of PrIr₃Si₂, in space group Imma."]}, "run_times": {"this_property": ["r²SCAN single point with independent-particle optics (6 atoms, 768 k-points, 51 empty bands, k·p interpolation between the k-points): 21 min on 4 vCPUs (AMD EPYC)."]}}